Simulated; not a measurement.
{"formula": "Cs3MoF6", "space_group": "I4/mmm", "property": "effective masses", "method": {"name": "r²SCAN+U without spin–orbit coupling or phonons, as the bare bands' conductivity masses, averaged over each edge's carriers at 300 K", "program": "The DFT code and BoltzTraP2 26.3.1"}, "notes": ["A carrier's mass is the harmonic mean over directions.", "The distance to the next band is the least at one k-point, among the states within 0.1 eV of the edge.", "A density-of-states mass is that of one band with both spins which would hold as many carriers.", "The moments are held in their order, which a real crystal may have lost at 300 K. Another order, even of nearly the same energy, can halve or double a heavy mass.", "Values are capped at 50 mₑ. A heavier mass is only rough, and the interpolation's noise can make it far too light.", "These masses can depend strongly on the U, and with the same U two codes differed by a quarter in one of our tests. Real carriers in such a crystal may hop as small polarons, which are left out.", "The remaining notes are on the crystal's structure and ground state.", "The gap in r²SCAN+U may be too narrow, but a U on Mo or W can also open a gap in a crystal that is really a metal.", "r²SCAN+U can choose the wrong magnetic order, or give one to a crystal that really has none."], "caution": "Some of these results are doubtful; see the notes after them.", "values": {"electron_mass_mₑ": 0.5, "electron_masses_by_direction_mₑ": {"in the ab plane": 0.47, "along c": 0.56}, "electron_density_of_states_mass_mₑ": 0.31, "effective_density_of_conduction_states_at_300_K_per_cm3": 4.4e+18, "conduction_bottom_at": "Γ", "distance_to_the_next_conduction_band_of_its_spin_eV": 1.17, "distance_to_the_conduction_bottom_of_the_other_spin_eV": 0.11, "hole_mass_mₑ": 20, "hole_masses_by_direction_mₑ": {"in the ab plane": 13, "along c": "over 50"}, "hole_density_of_states_mass_mₑ": 12, "effective_density_of_valence_states_at_300_K_per_cm3": 1.1e+21, "valence_top_at": "Γ", "distance_to_the_next_valence_band_of_its_spin_eV": 0.14, "distance_to_the_valence_top_of_the_other_spin_eV": "over 3"}, "structure": {"cell": {"a": 6.775, "c": 10.112}, "sites": [["Cs", "2a", 0, 0, 0], ["Cs", "4d", 0, 0.5, 0.25], ["Mo", "2b", 0, 0, 0.5], ["F", "4e", 0, 0, 0.2906], ["F", "8j", 0.1978, 0.5, 0]], "relaxed_in": "r²SCAN+U (U = 2.7 eV on Mo)", "starting_structure": "a calculated one from the Alexandria database"}, "ground_state": {"method": "r²SCAN+U", "program": "dft", "energy_above_hull_meV_per_atom": 50, "magnetic_order": "ferromagnetic", "kind_of_order_is_decided_in_this_method": false}, "notes_on_the_results": {"notes": ["Holes, whose edge lies at Γ: 13.2 mₑ in the ab plane and 3400 along c, with a harmonic mean of 19.8. Their density-of-states mass, that of one band with both spins which would hold as many carriers as all their valleys do, is 12.1 mₑ. At the edge's own wavevector, the next band of its spin lies 0.24 eV lower. Among the states within 0.1 eV of the edge, that vertical distance falls to about 0.14 eV. The other spin's edge lies about 3.17 eV lower.", "The remaining notes are on the crystal's structure and ground state.", "The crystal lies 50 meV per atom above another structure of this formula, one built by analogy with a form of Rb₃MoF₆, in space group Fm-3m.", "The magnetic order is undecided, since the lowest states are too close to rank with confidence.", "The gap depends on the order: in r²SCAN+U and on the same k-points, another state, with opposed spins and no net moment, has a gap that is 0.09 eV wider."], "on_the_method": {"known_error": "We have no test on magnets or on bands as narrow as its holes', whose masses depend strongly on the functional and the U, and whose real carriers often hop as small polarons."}}, "run_times": {"this_property": ["r²SCAN+U single point with band energies, 5 runs (10 atoms, 6×6×6 k-mesh, spin-polarised): from 11 s (bands at 30 k-points) to 38 s (bands at 320 k-points) on 16 vCPUs (Intel Xeon), summing to 1.7 min.", "r²SCAN+U single point with band energies, 2 runs (10 atoms, 6×6×6 k-mesh, spin-polarised): 32 s (bands at 1 k-point) and 41 s (bands at 15 k-points) on 4 vCPUs (Intel Xeon).", "BoltzTraP2, band interpolation and Boltzmann transport (10 atoms, 5 bands, 166 irreducible k-points): 7 s on 4 vCPUs (Intel Xeon).", "Together these used 32 vCPU-minutes."]}}